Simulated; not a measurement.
{"material": "amorphous SiO₂/largely crystalline HfO₂ with an oxide layer of 75% V and 25% Y", "family": "dipole layers between amorphous silica and largely crystalline hafnia", "design": {"dopant": "V", "codopant": "Y", "share": 25}, "added_cations_1e14_per_cm2": {"V": 5.44, "Y": 1.81}, "method": "Learned potentials made this structure. NEP89 quenched the two films, and PET-MAD relaxed them, and then, with every mass set to 25 u, melted the middle of the stack at 5000 K, held it at 3200 K for 4.5 ps, cooled it to 1400 K in 9 ps and then to 100 K, and relaxed it. r²SCAN at 500 eV (PAW, Γ point, dipole correction) then relaxed it for up to 12 steps, towards 0.12 eV/Å. Atoms tagged 0 stayed where the potentials put them, and those tagged 2 moved as one body. The undoped stacks' and crystalline oxides' values were calculated beforehand in the DFT code, with the same PAW files. A threshold shift is the vacuum step of a blank, which is the same stack with a layer of HfO₂, less this stack's.", "check_against_measurements": "This method missed its check: for six elements, differences between mean shifts were 0.32 V off, where 0.25 was allowed and predicting no change gives 0.44. That supports a large change's direction, and not its size. The other quantities are unchecked. No measured shift was compared for V. Measured with Y alone, in other stacks: −0.14 V for 0.1 nm of its oxide, and −0.22 V for 0.7 nm (Zheng et al., IEEE Transactions on Electron Devices, 2022).", "limits": "There is no silicon channel, gate metal or fixed charge, and the layer was put at the interface by hand. The potentials have no explicit long-range electrostatics. PET-MAD's energies favour large dipoles more than r²SCAN's do, so it probably exaggerates differences between layers. The slab's free faces can set its gap. The melt's height is fixed by an assumed volume for each oxide, which the added thickness mostly repeats.", "note": "This is one small glass. Its step scatters from glass to glass by 0.6 to 1.2 V, depending on the layer, so only the mean of many is a prediction. A state's shares are as the DFT code divides it among the atoms, and another division would give other shares.", "zero_of_the_shifts": "The blank only adds HfO₂ to HfO₂, which should shift nothing, yet its vacuum step lies 0.26 ± 0.05 V from that of the stack with no layer, for an unknown cause. So the zero of these shifts is unsure by about that much, and those from the blank were mostly more negative than the measured ones.", "threshold_shift_of_all_cells_V": {"mean": -0.318, "standard_error": 0.074, "cells": 126, "mean_from_the_stack_with_no_layer": -0.05}, "r2SCAN": {"vacuum_step_hafnia_less_silica_eV": -0.582, "slab_gap_eV": 1.724, "highest_filled_state_shares": {"Si": 0.0, "O": 0.96, "Hf": 0.04, "Y": 0.0, "V": 0.0}, "lowest_empty_state_shares": {"Si": 0.0, "O": 0.23, "Hf": 0.02, "Y": 0.0, "V": 0.74}, "threshold_shift_V": -0.962, "largest_force_left_eV_per_angstrom": 0.103, "dopants": {"V": {"effective_coordination_number": 3.75, "oxygen_bond_angstrom": 1.718, "share_of_its_oxygens_on_Si": 0.17, "share_of_its_oxygens_on_Hf": 0.58}, "Y": {"effective_coordination_number": 5.47, "oxygen_bond_angstrom": 2.307, "share_of_its_oxygens_on_Si": 0.15, "share_of_its_oxygens_on_Hf": 0.54}}, "Si_O_Si_bridges": 45, "oxygens_on_one_Si": 6, "O_O_bonds": 0}, "structure_from_the_learned_potentials": {"cell_angstrom": [10.5, 10.5, 30.0], "elements": "Si O Si Si Si O O O O Si O O Si O O O O O Si O O Si O O Si Si O Si O Si O O O O Si O O Si O Si O O O Si Si O Si Si Si O Si O O O Si O O O O O O O O Si O O O O O Si O O Hf O Hf O O O O O O Hf O O O Hf Hf O Hf O O Hf Hf Hf O O Hf O Hf O O Hf Hf Hf O Hf O O O Hf O O Hf Hf Hf O O O O O O Hf O O Hf O O O O O O O O O O Hf O O Hf Hf O O O O O Y O V O O O O O V O O O O O V O V O V O O O V O Y", "tags": "00001001110001000001110011011001110110111000011011000011100110111100100022121212221221212222211121112112212222112212212112211122222111111211111111111111111111111111111111", "positions_angstrom": [[8.664, 9.329, 6.337], [10.185, 8.838, 6.276], [7.684, 6.596, 6.19], [7.259, 2.282, 8.616], [8.833, 8.482, 11.214], [2.057, 10.131, 6.258], [5.978, 1.662, 7.822], [2.666, 5.708, 11.478], [4.52, 7.638, 12.074], [2.817, 2.371, 9.194], [9.453, 3.037, 5.343], [3.985, 9.291, 7.733], [4.941, 5.082, 6.363], [10.242, 0.302, 9.677], [10.035, 4.465, 7.592], [1.264, 8.725, 8.322], [8.048, 9.364, 7.857], [1.68, 3.224, 8.389], [7.469, 8.053, 8.656], [6.069, 9.452, 12.894], [3.552, 7.39, 9.662], [8.803, 2.216, 13.344], [6.226, 5.941, 5.847], [8.746, 0.332, 5.727], [5.259, 4.413, 9.315], [3.95, 6.512, 10.972], [8.416, 2.32, 7.501], [9.015, 0.828, 10.662], [4.127, 3.274, 9.442], [5.539, 1.998, 6.276], [4.389, 0.881, 6.006], [0.217, 5.82, 12.476], [1.853, 9.759, 10.73], [7.756, 1.316, 9.788], [3.386, 0.126, 7.047], [2.508, 1.778, 10.659], [0.589, 4.896, 10.07], [2.026, 5.938, 6.211], [8.606, 10.034, 11.527], [4.839, 9.296, 11.854], [6.732, 3.707, 9.234], [6.88, 1.986, 5.354], [7.811, 8.13, 5.589], [4.512, 8.522, 9.034], [0.859, 4.606, 8.506], [9.242, 1.998, 11.767], [1.214, 2.493, 13.54], [1.22, 8.806, 6.7], [1.231, 4.969, 11.562], [5.125, 5.454, 10.569], [9.922, 4.499, 5.963], [8.8, 5.603, 5.568], [1.813, 5.718, 7.812], [5.887, 7.891, 8.516], [2.395, 0.496, 11.64], [10.214, 2.312, 14.152], [7.709, 7.942, 10.218], [4.932, 5.23, 7.967], [3.539, 5.602, 5.745], [7.876, 0.961, 13.846], [5.872, 6.312, 18.744], [0.9, 5.006, 5.447], [4.978, 9.512, 10.257], [0.661, 9.403, 9.706], [10.248, 8.267, 10.437], [8.634, 7.638, 12.566], [4.967, 3.49, 6.052], [1.839, 7.519, 5.958], [9.464, 6.511, 14.952], [8.409, 1.913, 5.93], [7.998, 6.759, 7.804], [3.024, 1.074, 8.291], [6.228, 5.148, 23.131], [7.34, 3.398, 22.84], [10.201, 6.86, 20.523], [10.061, 10.396, 22.643], [3.954, 1.364, 16.812], [7.67, 1.649, 24.654], [7.511, 8.682, 15.09], [4.861, 1.646, 24.606], [10.06, 3.391, 22.639], [3.564, 10.396, 24.23], [0.6, 7.223, 18.72], [2.092, 10.395, 22.838], [7.341, 10.4, 22.841], [9.895, 0.131, 20.463], [0.976, 1.645, 23.12], [1.098, 1.064, 16.416], [0.978, 8.646, 23.122], [2.42, 8.647, 24.652], [2.419, 1.648, 24.646], [8.816, 3.396, 24.228], [0.978, 5.144, 23.121], [5.752, 4.936, 17.278], [5.99, 1.591, 21.055], [0.547, 10.197, 18.778], [6.229, 8.65, 23.129], [0.808, 1.687, 20.951], [7.415, 7.783, 19.323], [6.078, 5.095, 21.078], [4.812, 10.398, 22.647], [4.768, 6.587, 20.521], [5.134, 3.422, 20.554], [8.815, 10.398, 24.23], [7.672, 5.147, 24.657], [1.792, 3.421, 20.302], [10.114, 1.647, 24.599], [4.862, 5.147, 24.605], [2.09, 6.896, 22.839], [6.226, 1.649, 23.13], [0.63, 8.287, 13.594], [2.13, 3.02, 14.747], [3.564, 6.895, 24.231], [3.562, 3.396, 24.23], [4.621, 10.032, 17.016], [10.059, 6.895, 22.639], [4.862, 8.645, 24.602], [3.535, 1.944, 20.395], [2.419, 5.146, 24.651], [8.594, 1.196, 19.543], [7.249, 3.574, 16.708], [8.818, 6.896, 24.23], [7.672, 8.652, 24.656], [2.994, 9.205, 17.643], [2.082, 8.657, 19.297], [0.778, 5.122, 20.914], [4.811, 6.896, 22.646], [10.114, 5.144, 24.596], [4.811, 3.396, 22.647], [2.091, 3.398, 22.834], [10.114, 8.641, 24.598], [6.418, 8.913, 17.728], [6.034, 8.199, 20.755], [3.522, 4.576, 20.417], [3.407, 9.773, 20.447], [8.314, 4.686, 15.431], [8.864, 8.824, 20.223], [7.34, 6.899, 22.846], [2.504, 2.586, 16.658], [10.442, 6.73, 16.873], [6.583, 0.422, 16.233], [3.115, 7.108, 19.73], [6.7, 5.84, 15.604], [1.734, 3.241, 18.381], [1.542, 1.031, 12.896], [5.56, 7.477, 14.405], [8.651, 7.9, 17.418], [0.194, 10.308, 17.053], [4.433, 6.83, 16.434], [8.951, 0.102, 16.91], [5.31, 1.419, 14.044], [3.922, 4.287, 16.534], [3.719, 10.354, 12.308], [7.769, 9.198, 16.625], [0.439, 8.84, 16.336], [0.823, 8.649, 21.0], [8.128, 3.631, 13.738], [8.529, 6.236, 19.786], [1.683, 6.162, 16.029], [3.326, 5.8, 15.703], [4.896, 9.379, 15.145], [4.525, 0.52, 20.486], [3.814, 5.955, 14.129], [10.084, 7.114, 13.436], [5.73, 3.399, 18.661], [5.294, 0.398, 18.942], [1.308, 3.559, 12.312], [6.296, 0.257, 14.358], [9.63, 4.968, 16.913], [7.136, 1.747, 18.053]]}, "structure_after_r2SCAN": {"cell_angstrom": [10.5, 10.5, 30.0], "elements": "Si O Si Si Si O O O O Si O O Si O O O O O Si O O Si O O Si Si O Si O Si O O O O Si O O Si O Si O O O Si Si O Si Si Si O Si O O O Si O O O O O O O O Si O O O O O Si O O Hf O Hf O O O O O O Hf O O O Hf Hf O Hf O O Hf Hf Hf O O Hf O Hf O O Hf Hf Hf O Hf O O O Hf O O Hf Hf Hf O O O O O O Hf O O Hf O O O O O O O O O O Hf O O Hf Hf O O O O O Y O V O O O O O V O O O O O V O V O V O O O V O Y", "tags": "00001001110001000001110011011001110110111000011011000011100110111100100022121212221221212222211121112112212222112212212112211122222111111211111111111111111111111111111111", "positions_angstrom": [[8.664, 9.329, 6.337], [10.185, 8.838, 6.276], [7.684, 6.596, 6.19], [7.259, 2.282, 8.616], [8.843, 8.46, 11.201], [2.057, 10.131, 6.258], [5.978, 1.662, 7.822], [2.69, 5.724, 11.493], [4.569, 7.628, 12.066], [2.816, 2.367, 9.199], [9.453, 3.037, 5.343], [3.985, 9.291, 7.733], [4.941, 5.082, 6.363], [10.271, 0.284, 9.645], [10.035, 4.465, 7.592], [1.264, 8.725, 8.322], [8.048, 9.364, 7.857], [1.68, 3.224, 8.389], [7.469, 8.053, 8.656], [6.18, 9.434, 12.822], [3.561, 7.384, 9.664], [8.887, 2.172, 13.304], [6.226, 5.941, 5.847], [8.746, 0.332, 5.727], [5.26, 4.409, 9.312], [3.978, 6.512, 10.977], [8.416, 2.32, 7.501], [9.051, 0.808, 10.632], [4.123, 3.276, 9.43], [5.539, 1.998, 6.276], [4.389, 0.881, 6.006], [0.234, 5.787, 12.457], [1.876, 9.736, 10.734], [7.782, 1.328, 9.787], [3.386, 0.126, 7.047], [2.555, 1.747, 10.664], [0.618, 4.88, 10.075], [2.026, 5.938, 6.211], [8.624, 10.014, 11.485], [4.893, 9.279, 11.858], [6.734, 3.707, 9.226], [6.88, 1.986, 5.354], [7.811, 8.13, 5.589], [4.512, 8.522, 9.034], [0.859, 4.606, 8.506], [9.347, 1.956, 11.737], [1.301, 2.476, 13.534], [1.22, 8.806, 6.7], [1.274, 4.954, 11.562], [5.142, 5.444, 10.569], [9.922, 4.499, 5.963], [8.8, 5.603, 5.568], [1.813, 5.718, 7.812], [5.887, 7.891, 8.516], [2.435, 0.465, 11.645], [10.286, 2.383, 14.144], [7.716, 7.92, 10.212], [4.932, 5.23, 7.967], [3.539, 5.602, 5.745], [8.039, 0.876, 13.825], [6.17, 6.025, 18.663], [0.9, 5.006, 5.447], [4.98, 9.513, 10.253], [0.681, 9.389, 9.71], [10.262, 8.251, 10.43], [8.657, 7.595, 12.543], [4.967, 3.49, 6.052], [1.839, 7.519, 5.958], [9.631, 6.425, 14.916], [8.409, 1.913, 5.93], [7.998, 6.759, 7.804], [3.024, 1.074, 8.291], [6.491, 4.796, 23.059], [7.603, 3.046, 22.768], [10.45, 6.539, 20.444], [10.324, 10.043, 22.571], [4.182, 1.157, 16.742], [7.934, 1.297, 24.582], [7.761, 8.53, 15.01], [5.125, 1.293, 24.534], [10.323, 3.039, 22.567], [3.827, 10.043, 24.157], [0.897, 6.915, 18.645], [2.355, 10.042, 22.765], [7.605, 10.048, 22.769], [10.18, -0.22, 20.413], [1.24, 1.293, 23.048], [1.349, 0.869, 16.375], [1.241, 8.293, 23.05], [2.683, 8.294, 24.58], [2.682, 1.296, 24.574], [9.079, 3.043, 24.155], [1.241, 4.792, 23.049], [6.022, 4.643, 17.237], [6.237, 1.254, 20.98], [0.801, 9.868, 18.706], [6.492, 8.297, 23.057], [1.061, 1.334, 20.881], [7.7, 7.49, 19.223], [6.325, 4.748, 20.99], [5.075, 10.046, 22.574], [5.054, 6.275, 20.451], [5.355, 3.09, 20.488], [9.078, 10.045, 24.157], [7.936, 4.794, 24.585], [2.017, 3.101, 20.257], [10.377, 1.294, 24.527], [5.126, 4.794, 24.533], [2.353, 6.543, 22.767], [6.489, 1.296, 23.058], [0.673, 8.284, 13.499], [2.273, 2.926, 14.722], [3.828, 6.542, 24.159], [3.825, 3.043, 24.158], [4.846, 9.832, 16.996], [10.322, 6.542, 22.567], [5.125, 8.293, 24.53], [3.769, 1.567, 20.343], [2.682, 4.793, 24.579], [8.856, 0.825, 19.508], [7.568, 3.363, 16.675], [9.081, 6.543, 24.158], [7.935, 8.299, 24.584], [3.202, 9.026, 17.573], [2.391, 8.319, 19.228], [1.024, 4.794, 20.841], [5.074, 6.544, 22.574], [10.377, 4.791, 24.524], [5.074, 3.043, 22.575], [2.354, 3.045, 22.762], [10.377, 8.288, 24.526], [6.69, 8.674, 17.648], [6.332, 7.861, 20.684], [3.753, 4.236, 20.367], [3.742, 9.366, 20.411], [8.559, 4.51, 15.377], [9.155, 8.451, 20.208], [7.603, 6.547, 22.774], [2.747, 2.397, 16.595], [10.732, 6.539, 16.787], [6.84, 0.23, 16.208], [3.489, 6.775, 19.471], [6.953, 5.65, 15.614], [1.994, 2.974, 18.336], [1.562, 1.003, 12.886], [5.824, 7.319, 14.381], [8.939, 7.708, 17.345], [0.478, 10.075, 16.994], [4.653, 6.719, 16.346], [9.225, -0.115, 16.848], [5.461, 1.305, 14.105], [4.165, 4.11, 16.48], [3.754, 10.318, 12.328], [8.035, 9.007, 16.561], [0.732, 8.638, 16.225], [1.132, 8.301, 20.918], [8.151, 3.567, 13.64], [8.815, 5.923, 19.613], [1.962, 6.017, 15.874], [3.609, 5.631, 15.624], [5.153, 9.228, 15.102], [4.793, 0.18, 20.429], [4.165, 5.751, 14.063], [10.131, 7.102, 13.401], [5.978, 3.099, 18.589], [5.555, 0.109, 18.871], [1.406, 3.549, 12.311], [6.462, 0.134, 14.344], [9.973, 4.764, 16.774], [7.455, 1.503, 18.023]]}, "run_times": ["melt and quench of 2 cells with the learned potential PET-MAD, 64 runs (170 atoms): 2,615 to 6,395 s each on 4 vCPUs (AMD EPYC, Intel Xeon).", "r²SCAN relaxation, 128 runs (170 atoms): 99 to 728 s each on 16 vCPUs (AMD EPYC, Intel Xeon).", "HSE06 single point, 4 runs (170 atoms): 606 to 1,028 s each on 16 vCPUs (AMD EPYC, Intel Xeon)."]}